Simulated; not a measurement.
{"formula": "CoSb2O3Br2", "space_group": "P-1", "property": "altermagnetism and spin splitting", "method": {"name": "r²SCAN+U+rVV10 (U = 2.3 eV on Co)", "program": "dft", "known_error": "Its classing of a given order agreed with a second analysis for all 137 antiferromagnets in our tests, so it is as sure as the calculated order and structure."}, "notes": ["The values leave out spin–orbit coupling.", "The remaining notes are on the crystal's structure and ground state.", "In our tests on oxides, the gap in r²SCAN with a U missed measured ones by 0.5 eV on average, and was about as often too wide as too narrow.", "r²SCAN+U+rVV10 can choose the wrong magnetic order, or give one to a crystal that really has none."], "values": {"is_altermagnet": false, "largest_spin_moment_within_a_sphere_μB": 2.55}, "structure": {"cell": {"a": 5.28, "b": 8.001, "c": 7.845, "alpha": 88.71, "beta": 80.69, "gamma": 82.48}, "sites": [["Co", "2i", 0.0225, 0.288, 0.4846], ["Sb", "2i", 0.3988, 0.9735, 0.7002], ["Sb", "2i", 0.4284, 0.5273, 0.7086], ["O", "2i", 0.2653, 0.471, 0.4866], ["O", "2i", 0.2767, 0.7589, 0.6386], ["O", "2i", 0.2847, 0.0837, 0.4834], ["Br", "2i", 0.1519, 0.7809, 0.2055], ["Br", "2i", 0.2485, 0.297, 0.1309]], "relaxed_in": "r²SCAN+U+rVV10 (U = 2.3 eV on Co)", "starting_structure": "a calculated one from the Materials Project"}, "ground_state": {"method": "r²SCAN+U+rVV10", "program": "dft", "energy_above_hull_meV_per_atom": 0, "magnetic_order": "antiferromagnetic"}, "notes_on_the_results": {"notes": ["In the calculated order, spins are opposed in all of the Co–Co pairs at 3.38 Å and in all at 4.64 Å. The real crystal's pattern can be another.", "It isn't an altermagnet, since a translation takes one spin's atoms to the other's, which makes the two spins' bands the same at every k-point. None of the orders that were searched is one."]}}